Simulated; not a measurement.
{"formula": "AgBr", "space_group": "Fm-3m", "property": "relaxed structure and ground state", "method": {"name": "AM05", "program": "VASP 6.6.1", "in_general": "The crystal is relaxed with density functional theory in VASP, a plane-wave PAW code, using AM05, a GGA functional, with spin. DFT starts from a learned potential's guess (PET-MAD or PET-OMat) where that lies near the starting structure, and from the starting structure too where the guess goes far. A few collinear magnetic orders are tried wherever a moment survives, and the relaxation keeps the starting symmetry unless such an order lowers it. All this is at 0 K, for perfectly ordered crystals, without zero-point energy, spin–orbit coupling, a Hubbard U or long-range dispersion forces. VASP gives the energies, forces and stresses, and our own optimiser moves the atoms and the cell, with the stress corrected for the finite cutoff."}, "values": {"volume_Å3_per_atom": 23.23, "density_g_per_cm3": 6.71, "formation_energy_eV_per_atom": -0.234, "band_gap_eV": 0.58, "least_direct_gap_eV": 2.59, "magnetic_order": "none"}, "structure": {"cell": {"a": 5.706}, "sites": [["Ag", "4a", 0, 0, 0], ["Br", "4b", 0.5, 0.5, 0.5]], "relaxed_in": "AM05", "starting_structure": "a measured one from the Crystallography Open Database", "before_relaxation": {"space_group": "Fm-3m", "cell": {"a": 5.772}, "sites": [["Ag", "4a", 0, 0, 0], ["Br", "4b", 0.5, 0.5, 0.5]]}}, "measured": ["Measured at an unlisted temperature: a = 5.772 Å (Hull and Keen, Physical Review B, 1999; COD 9011682). The relaxed volume is 3.4% smaller."], "notes_on_the_results": {"notes": ["Relaxed AgBr: space group Fm-3m, 2 atoms in the primitive cell, 23.23 Å³ per atom, 6.71 g/cm³", "Neighbours: Ag has 6 Br at 2.85 Å [AgBr₆ octahedron]. Br has 6 Ag at 2.85 Å.", "Formation energy: −0.234 eV per atom, from fcc Ag (space group Fm-3m) and solid Br₂ (space group Cmce).", "Magnetism: no moments. No lower state came from starting with parallel or opposed spins.", "Band gap (AM05): 0.58 eV, indirect, from L to Γ. The least direct gap is 2.59 eV, at Γ."]}, "run_times": {"this_calculation": ["VASP, AM05 single point, 5 runs: from 9 s (2 atoms, 5×5×5 k-mesh, spin-polarised, light settings) to 18 s (4 atoms, 108 k-points, spin-polarised, light settings) on 16 vCPUs, summing to 64 s.", "The learned potential PET-OMat, finite-difference Hessian to precondition DFT's relaxation (2 atoms): 10 s on 4 vCPUs (AMD EPYC).", "VASP, AM05 relaxation (2 atoms, 6×6×6 k-mesh, 3 steps): 25 s on 16 vCPUs (AMD EPYC).", "VASP, AM05 single point with band energies (2 atoms, 432 k-points, bands at 109 k-points): 19 s on 16 vCPUs (AMD EPYC).", "Together these used 29 vCPU-minutes."]}}